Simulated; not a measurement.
{"step": "CH3CH2I* → C2H5* + I*", "covered_by": "(MeCp)*, 3 in the cell, or 1.9 a nm²", "abbreviations": {"MeCp": "methylcyclopentadienyl, C6H7"}, "face": "Ru(0001)", "about": "Part of a network of reactions for the thermal atomic layer deposition of Ru on itself. The slab was cut from the crystal at rev-vdW-DF2's lattice (a = 2.711, c = 4.276 Å), and is 6.4 Å thick, with its lowest 50% of atoms held. In rev-vdW-DF2's tests of this slab with Cl, CO and an adatom, a finer k-mesh than the energies' moved an energy of adsorption by up to 0.01 eV (0.5%), a wider cell (where the site was the same) by 0.01 eV (0.6%), and more held layers by 0.07 eV (3.3%), where the percentages are of those energies' mean size.", "method": "Plane-wave PAW DFT in our DFT code. rev-vdW-DF2 made the structures and vibrations, from starts that learned potentials proposed, and r²SCAN+rVV10, optB88-vdW and RPBE are single points on those structures. optB88-vdW is close kin to rev-vdW-DF2, so their agreement shows little. RPBE has no dispersion, so it binds large fragments too weakly, to the slab and to each other. A star marks what is adsorbed. Energies are electronic, with no zero-point energy unless they say so. PET-MAD ran with D3 dispersion. The slab is Ru100, with its lowest 50 atoms held, in a cell of 1.59 nm² by 25 Å, with a dipole correction. Its k-mesh is 2×2 shifted for structures and 3×3 shifted for energies, which are extrapolated from a Gaussian smearing of 0.2 eV. Each energy had a search for lower electronic states. rev-vdW-DF2's also tested for a magnet, and the other methods have spin only where it found one. In a bond or a structure the slab's atoms are marked (s) and the layer's (l), and z is from the slab's highest atom under the layer alone. Atoms count as bonded within 1.22 times the sum of their covalent radii plus 0.1 Å, and hollows of different stacking aren't told apart. Wavenumbers are with the slab held still, so by the reduced mass the stretch of a bond to one of its atoms is too low, by up to about half where that atom is much the lighter. The layer is held still too, so the stretch of a heavy atom's bond to one of its light atoms can be several times too low. The layer's copies are spectators, and whatever the equation names is added to them. Every structure has that same count, which stay whole on the slab but are arranged anew, and its energy is taken against the layer alone, as its own search arranged it, which needn't be the lowest way. What is added can squeeze the spectators into the rest of a small cell, which can cost more than on a wide face at this coverage. Only a metal atom that is added, bare or in a complex, may bond to spectators, and not if one of its ligands is their like. Any other bond to one counts as another species, and so as another step. Whether such a layer would form, or last at a process's temperature, isn't tested here. Each reactant and product is at its lowest found, in a cell of its own with the whole layer.", "the_layer_alone_in_rev-vdW-DF2": {"copies_by_their_bonds": {"C to 1 Ru (×5)": 2, "C to 1 Ru (×4); C to 2 Ru": 1}}, "search": "The learned potential PET-MAD began 18 scans and 40 guesses with the bonds half made, tried tops in 112 further arrangements of the spectators, and refined the lowest. DFT tried 3 of its lowest paths, and a lower one may exist. Moves between sites, of the spectators too, are taken to be faster than the step.", "known_errors": ["Against 15 barriers of small molecules on Ru, Rh, Ir and NiAl, derived from measurements (three are those of functionals that match molecular beams, one of them RPBE), the mean absolute error was 0.41 eV (46% of the mean size) in rev-vdW-DF2, 0.50 (55%) in r²SCAN+rVV10, 0.35 (39%) in optB88-vdW and 0.16 (18%) in RPBE. On average rev-vdW-DF2 put the 7 from the gas 0.56 eV (77%) too low, the 5 splittings on the surface 0.29 eV (31%) too low and the 3 recombinations 0.28 eV (22%) too high. In rev-vdW-DF2, 29 differences between them of over 0.2 eV (0.87 on average) were 58% off, and 86% had the right sign. So rev-vdW-DF2 missed our pass mark (0.2 eV and 25%, with differences under 50% off and 85% right in sign). RPBE met it. Trends between faces are barely tested. No measured case had a halogen, a precursor or a large ligand, or was on Mo or a silicide.", "That check is of clean faces. Among spectators only two values were checked, water's binding among O on Ru and CO's barrier to burning among O on Rh (with 0.44 of a layer, against the measured 0.5), and the mean absolute error was 0.18 eV (20% of the mean size) in rev-vdW-DF2, 0.33 (37%) in r²SCAN+rVV10, 0.18 (21%) in optB88-vdW and 0.27 (30%) in RPBE. These are too few for a pass.", "A lower arrangement may exist. A fragment that is no step's reactant has seldom had such a start.", "Of 161 random states and tops on covered faces, a search twice as long from another seed found one lower by over 0.1 eV for 29 (18%), by 1.12 eV at most, and only a higher one for 25. It found one for 1 of the 2 that had none.", "In 14 random cases with no spin in the narrower cells, VASP's r²SCAN+rVV10 gave the saddles' heights over their two ends within 0.008 eV of this program's on average (1.0% of their mean size), and 0.04 eV at worst."], "outcome": "The top is a saddle that was converged on DFT's forces, with a negative curvature along its mode. DFT relaxations from its two sides gave the structures before and after it. Those could stop at 0.05 eV/Å, so either may be a shelf and no true minimum.", "top_above_the_reactants_eV": {"covered": {"rev-vdW-DF2": 0.11, "r²SCAN+rVV10": 0.13, "optB88-vdW": 0.1, "RPBE": 0.25, "range": "0.15 eV, 102% of their mean size (0.03 eV without RPBE)"}, "clean": {"rev-vdW-DF2": 0.1, "r²SCAN+rVV10": 0.13, "optB88-vdW": 0.11, "RPBE": 0.16}}, "top_above_the_free_molecule_eV": {"covered": {"rev-vdW-DF2": -1.1, "r²SCAN+rVV10": -1.24, "optB88-vdW": -1.12, "RPBE": 0.11, "range": "1.35 eV, 151% of their mean size (0.14 eV without RPBE)", "signs": "differ, but only by RPBE's"}, "clean": {"rev-vdW-DF2": -1.33, "r²SCAN+rVV10": -1.51, "optB88-vdW": -1.28, "RPBE": -0.28}}, "top_above_the_products_eV": {"covered": {"rev-vdW-DF2": 1.75, "r²SCAN+rVV10": 2.02, "optB88-vdW": 1.63, "RPBE": 1.51, "range": "0.51 eV, 30% of their mean size (0.39 eV without RPBE)"}, "clean": {"rev-vdW-DF2": 1.74, "r²SCAN+rVV10": 1.97, "optB88-vdW": 1.63, "RPBE": 1.49}}, "reaction_energy_eV": {"covered": {"rev-vdW-DF2": -1.64, "r²SCAN+rVV10": -1.88, "optB88-vdW": -1.53, "RPBE": -1.26, "range": "0.62 eV, 39% of their mean size (0.35 eV without RPBE)", "signs": "agree"}, "clean": {"rev-vdW-DF2": -1.63, "r²SCAN+rVV10": -1.84, "optB88-vdW": -1.51, "RPBE": -1.32}}, "rise_of_the_top_from_the_clean_face_eV": {"rev-vdW-DF2": 0.23, "r²SCAN+rVV10": 0.27, "optB88-vdW": 0.17, "RPBE": 0.39, "range": "0.22 eV, 83% of their mean size (0.10 eV without RPBE)", "signs": "agree"}, "rates": {"about": "By transition-state theory, at kT/h over the highest in free energy of the top and the two sides, with no tunnelling, diffusion or count of equivalent paths. Where two fragments meet, a constant is per site, and is to be multiplied by both coverages. The adsorbate's atoms vibrate harmonically on a rigid slab, with imaginary modes and those under 50 cm⁻¹ raised to that, which understates the entropy of what is loosely bound. They leave out the layer's own vibrations and the entropy of its arrangements.", "°C": [200, 300, 400], "forward": {"rev-vdW-DF2_zero_point_change_to_the_top_eV": -0.09, "rev-vdW-DF2_prefactor_over_the_top_at_300_°C_per_s": "3.0e+12", "log10_rate_constant_per_s": {"rev-vdW-DF2": [12.2, 12.3, 12.4], "r²SCAN+rVV10": [12.0, 12.1, 12.2], "optB88-vdW": [12.3, 12.4, 12.4], "RPBE": [10.7, 11.1, 11.3], "range": [1.6, 1.3, 1.1], "range_without_RPBE": [0.3, 0.3, 0.2]}}, "backward": {"rev-vdW-DF2_zero_point_change_to_the_top_eV": -0.01, "rev-vdW-DF2_prefactor_over_the_top_at_300_°C_per_s": "2.2e+13", "log10_rate_constant_per_s": {"rev-vdW-DF2": [-5.2, -1.9, 0.4], "r²SCAN+rVV10": [-8.1, -4.3, -1.6], "optB88-vdW": [-3.9, -0.8, 1.3], "RPBE": [-2.6, 0.2, 2.2], "range": [5.5, 4.5, 3.8], "range_without_RPBE": [4.2, 3.5, 2.9]}}, "from_the_gas": {"about": "Of an ideal gas that is trapped at every collision, and then either leaves or takes this step, on 15 sites a nm². It assumes a free way to where the path begins, which may be a ready hole in the layer, so the real chance may be orders of magnitude lower.", "collisions_per_site_and_s_at_10_Pa": [6500.0, 5900.0, 5400.0], "log10_chance_per_collision_if_the_way_in_is_free": {"rev-vdW-DF2": [0.0, 0.0, 0.0], "r²SCAN+rVV10": [0.0, 0.0, 0.0], "optB88-vdW": [0.0, 0.0, 0.0], "RPBE": [-4.3, -4.1, -3.9], "range": [4.3, 4.1, 3.9], "range_without_RPBE": [0.0, 0.0, 0.0]}}}, "in_rev-vdW-DF2": {"apart": {"CH3CH2I*": "I to 2 Ru", "C2H5*": "C to 3 Ru; H to 1 Ru (×2)", "I*": "I to 3 Ru"}, "along_the_path": {"before": {"eV_against_the_top_on_the_structures_mesh": -0.09, "parting_C5–I8_Å": 2.33, "bonded": "I to 3 Ru"}, "top": {"eV_against_the_top_on_the_structures_mesh": 0.0, "parting_C5–I8_Å": 2.66, "bonded": "I to 3 Ru"}, "after": {"eV_against_the_top_on_the_structures_mesh": -1.02, "parting_C5–I8_Å": 4.18, "bonded": "H to 3 Ru; I to 3 Ru"}}, "at_the_top": {"bonds_to_the_slab_Å": {"I8–Ru(s)": [2.71, 2.73, 2.92]}, "own_bonds_Å": {"C1–H2": 1.1, "C1–H3": 1.1, "C1–H4": 1.16, "C1–C5": 1.46, "C5–H6": 1.09, "C5–H7": 1.09}, "bader_charge_e": -0.14, "bader_charges_e": {"C1": -0.01, "H2": 0.0, "H3": 0.01, "H4": 0.01, "C5": -0.11, "H6": 0.02, "H7": 0.03, "I8": -0.08}, "work_function_eV": {"the_layer_alone": 3.84, "with_it": 3.69}, "wavenumbers_cm-1": "59i 45 53 73 90 119 142 209 273 575 763 853 972 1071 1151 1254 1351 1398 1429 2191 2949 3010 3040 3129", "to_the_nearest_spectators_Å": ["H3–H(l) 2.15", "H2–H(l) 2.56", "I8–H(l) 3.14"], "structure_Å": "C1 0.00 0.00 3.21; H2 -0.75 0.72 3.57; H3 1.01 0.43 3.30; H4 -0.16 -0.05 2.06; C5 -0.11 -1.31 3.84; H6 -0.89 -1.49 4.58; H7 0.80 -1.90 3.98; I8 -1.17 -3.10 2.17; Ru(s) -2.72 -4.02 -0.12; Ru(s) 0.02 -4.02 -0.10; Ru(s) -1.36 -1.65 -0.11; H(l) 1.04 2.43 2.51; H(l) -0.77 3.07 2.56; H(l) -3.36 -0.86 2.52"}}, "notes": ["Some of the clean face's values are from a cell of another width.", "Past the top further bonds part, to give C2H4* + H* + I*, so the path doesn't end at the equation's products."], "doubts": ["The barrier to getting through the layer from the gas has no estimate here, and may be what limits this step."], "run_times": ["a search for a fragment's layers with the learned potential PET-MAD (217 atoms): 6,153 s on 16 vCPUs (AMD EPYC).", "anneals by molecular dynamics, and relaxations with a learned potential, and not DFT (139 atoms): 61 s on one shared H100.", "relaxations with a learned potential, and not DFT (139 atoms): 2 s on one shared H100.", "rev-vdW-DF2 relaxation of a slab in our DFT code, 4 runs (139 atoms): 289 to 749 s each on 16 vCPUs (AMD EPYC).", "rev-vdW-DF2 single point on a slab in our DFT code, with a search for lower electronic states, 3 runs (139 to 147 atoms): 61 to 1,986 s each on 16 vCPUs (AMD EPYC, Intel Xeon).", "a search for a fragment's poses with the learned potential PET-MAD (108 atoms): 499 s on 16 vCPUs (AMD EPYC).", "a search for a step's saddles with the learned potential PET-MAD, 2 runs (108 to 147 atoms): 1,886 to 2,017 s each on 16 vCPUs (AMD EPYC, Intel Xeon).", "a search for a fragment's poses among spectators with the learned potential PET-MAD (147 atoms): 538 s on 16 vCPUs (AMD EPYC).", "rev-vdW-DF2 search for a saddle and its ends in our DFT code, with the learned potential PET-MAD choosing the steps (147 atoms): 9,784 s on 16 vCPUs (Intel Xeon).", "r²SCAN+rVV10 single point on a slab in our DFT code, with a search for lower electronic states, 2 runs (139 to 147 atoms): 594 to 630 s each on 16 vCPUs (AMD EPYC, Intel Xeon).", "optB88-vdW single point on a slab in our DFT code, with a search for lower electronic states, 2 runs (139 to 147 atoms): 117 to 399 s each on 16 vCPUs (AMD EPYC, Intel Xeon).", "RPBE single point on a slab in our DFT code, with a search for lower electronic states, 2 runs (139 to 147 atoms): 131 to 303 s each on 16 vCPUs (AMD EPYC, Intel Xeon).", "rev-vdW-DF2 force constants of an adsorbate by finite differences in our DFT code, 2 runs (147 atoms): 1,090 to 3,404 s each on 16 vCPUs (Intel Xeon)."]}